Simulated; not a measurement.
{"formula": "PrPdCd", "space_group": "P-62m", "property": "phonon-limited electrical resistivity", "method": {"name": "Harmonic phonons and their coupling to the electrons by linear response in r²SCAN, without spin–orbit coupling, and then the Boltzmann equation, whose result our own script scales to the converged plasma energy", "program": "our DFT code", "known_error": "In our tests it gave 0.35 to 1.6 times the measured resistivities of 37 compounds, and typically 0.85 times, but no crystal in those tests has 4f moments."}, "notes": ["The mesh of phonons stands for a supercell 12 Å wide. The electrons' smearing of 0.4 eV, with which the phonons were calculated, can hide a weak charge-density wave. For the sums over the Fermi surface, the phonons and their coupling were interpolated onto a much denser mesh.", "The resistivity that is given without an axis is the inverse of the conductivity's mean over directions, the mean free path is a mean too, and the plasma energy a root mean square.", "The 4f moments of Pr, which would scatter the carriers too, are left out.", "In our tests on 20 superconductors, λ in r²SCAN was typically 1.5 times the value inferred from experiment.", "The remaining notes are on the crystal's structure and ground state.", "Pr is calculated as trivalent, with its 4f electrons held in the core, so their moment and levels are left out. Its PAW file is pslibrary's, regenerated with an added f projector that was set by agreement with VASP."], "caution": "Some of these results are doubtful; see the notes after them.", "structure": {"cell": {"a": 7.726, "c": 4.051}, "sites": [["Pr", "3f", 0.4082, 0, 0], ["Pd", "1a", 0, 0, 0], ["Pd", "2d", "1/3", "2/3", 0.5], ["Cd", "3g", 0.7504, 0, 0.5]], "relaxed_in": "r²SCAN", "starting_structure": "a measured one from the Crystallography Open Database"}, "values": {"resistivity_300K_microohm_cm": 51, "resistivity_by_axis_300K_microohm_cm": {"a": 66, "c": 35}, "resistivity_rise_300K_percent_per_K": 0.34, "resistivity_77K_microohm_cm": 11, "resistivity_of_8nm_wire_along_best_of_three_axes_300K_microohm_cm": 42, "current_weighted_mean_free_path_300K_nm": 4.1, "drude_lifetime_300K_fs": 8.3, "electronic_thermal_conductivity_by_wiedemann_franz_300K_W_per_m_K": 14, "plasma_energy_eV": 3.4, "plasma_energy_by_axis_eV": {"a": 2.9, "c": 4.2}, "root_mean_square_fermi_speed_1e6_m_per_s": 0.39, "states_of_both_spins_at_fermi_level_per_eV_per_atom": 0.69, "electron_phonon_coupling_lambda": 0.51, "transport_electron_phonon_coupling": 0.5, "phonon_energy_below_which_half_of_the_transport_coupling_lies_meV": 10, "phonon_energy_below_which_half_of_the_resistivity_at_77K_lies_meV": 9.6}, "ground_state": {"method": "r²SCAN", "program": "our DFT code", "energy_above_hull_meV_per_atom": 0, "magnetic_order_without_4f_moments": "none"}, "notes_on_the_results": {"notes": ["In μΩ cm, the resistivity is 1207 times the transport coupling, λ_tr, over the square of the plasma energy in eV, times 0.99 for how fully 300 K excites the phonons, and times 0.99 for the rest: the current favours the states that scatter least, and the bands change within kT of the Fermi level. The rise with temperature and the value at 77 K are by Ziman's formula, which at 77 K lay 10 to 80% above the full Boltzmann equation in our tests.", "The wire is a square one along c, the best of three directions at right angles, whose walls scatter every electron diffusely. Wires in other directions may differ: in our two tests on cubic metals, they gave up to 7% more in NiAl, and about twice as much in ReO₃.", "The mean free path isn't scaled to the converged plasma energy, and its convergence with the mesh for the Fermi surface wasn't checked. With an eighth of the points on the mesh for the Fermi surface, the resistivity comes out within 1%, and the wire's differs by under 1%. The full mesh's density of states is within 3% of the converged one. The phonons' own mesh wasn't refined. At q = (0, 0, 0.5) and q = (0.5, 0, 0.5) in the reciprocal axes of the cell that is given, where a distortion would double the primitive cell, the phonons are merely interpolated, so an instability there could be missed."]}, "run_times": {"this_property": ["Our DFT code, r²SCAN single point, 2 runs (9 atoms): 8 s (54 k-points) and 25 s (588 k-points) on 4 vCPUs (AMD EPYC).", "Our DFT code, r²SCAN relaxation (9 atoms, 225 k-points, 3 steps): 22 s on 4 vCPUs (AMD EPYC).", "Our DFT code, r²SCAN DFPT electron–phonon coupling with its ground state, Boltzmann resistivity and Eliashberg equations (9 atoms, 324 k-points, 12-point q-mesh, 6,144-point fine k- and q-mesh): 11 min on 60 vCPUs (Intel Xeon).", "Together these used 11 vCPU-hours."]}}